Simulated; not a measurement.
{"subject": "SiGe with Sb on 1.56% of the Si sites (3.7×10²⁰ cm⁻³)", "series": ["Dopants on 1.56% of the Si sites of SiGe (3.7×10²⁰ cm⁻³)", "Sb on Si in SiGe"], "host": {"name": "SiGe", "space_group": "F-43m", "conventional_vectors_ang": {"a": [5.547, 0.0, 0.0], "b": [0.0, 5.547, 0.0], "c": [0.0, 0.0, 5.547]}, "about": "Its lattice was relaxed beforehand in our DFT code, with r²SCAN. It's an ordered model of an alloy whose real crystals are usually disordered.", "conduction_edge_at": "0.83 of the way from Γ to X", "valence_edge_at": "Γ"}, "cell": {"about": "One neutral dopant in a periodic cell with the undoped lattice, so the dopants form an ordered array, all of them substitutional, with no pairs, clusters or compensating defects. It doesn't show whether so much can be dissolved, or how much of it would be active in a real sample. In particular, one neutral dopant can't form a negative DX centre by taking another's electron.", "formula": "Ge64Si63Sb", "nearest_dopants_apart_ang": 15.7, "vectors_ang": [[0.0, 11.094, 11.094], [11.094, 0.0, 11.094], [11.094, 11.094, 0.0]]}, "structure": {"method": "r²SCAN in VASP 6.6.1 (our patched build), on a k-mesh of 3×3×3, through Γ, with our own optimiser. PBEsol first relaxed 6 starts with no symmetry in a cell of 64 atoms: the dopant on its site, with its neighbours moved out or in, with a bond broken in either of two ways, and shaken. r²SCAN then relaxed the lowest few there, each with the symmetry that it nearly had, and the best once more with no symmetry and a bond stretched. The lowest, and up to three others that might be lower at this concentration, were then relaxed in this cell. A form with less symmetry is taken only if it's lower by about 0.03 eV. In r²SCAN, a dopant whose valence differs from the replaced atom's began with a moment, and unless one is given lost it, or was lower without it. A hybrid's own relaxation, which wasn't run, might trap a carrier that this leaves free.", "site": "Si site, beside 4 Ge", "point_group": "-43m", "keeps_the_site's_symmetry": true, "dopant's_move_ang": 0.0, "bonds_ang": ["Ge 2.612", "Ge 2.612", "Ge 2.612", "Ge 2.612"], "the_replaced_atom's_bonds_ang": ["Ge 2.402", "Ge 2.402", "Ge 2.402", "Ge 2.402"], "atoms_near_the_dopant_ang": ["Sb 0.000 0.000 0.000", "Ge 1.508 -1.508 1.508", "Ge 1.508 1.508 -1.508", "Ge -1.508 -1.508 -1.508", "Ge -1.508 1.508 1.508", "Si 2.808 2.808 0.015", "Si -2.808 -2.808 0.015", "Si 2.808 0.016 2.808", "Si -0.016 -2.808 2.808", "Si -2.808 0.016 -2.808", "Si -0.016 2.808 -2.808", "Si 0.016 2.808 2.808", "Si -2.808 -0.015 2.808", "Si -2.808 2.808 -0.015", "Si 0.016 -2.808 -2.808", "Si 2.808 -0.015 -2.808", "Si 2.808 -2.808 -0.015"]}, "lattice_strain": {"method": "r²SCAN in VASP 6.6.1 (our patched build): the doped cell's stress, less the undoped cell's and corrected for the plane waves' cutoff and the forces left on its atoms, over the host's stiffness. This is the strain that would free the cell, to first order, averaged over the dopant's orientations. It includes the free carriers' own effect. The bands below are at the undoped lattice, and the gap's further change is the undoped host's under this strain, in r²SCAN.", "known_error": "Against measured lattices, for 17 dopants in Si, Ge, diamond, GaAs, GaSb and two oxides, the median error in the strain over the dopants' density was 0.25 Å³, or 9%, with every sign right, which passed our check. In those oxides, Nb's in SrTiO₃ was 1% too large, and Sn's in In₂O₃ 37% too small. It has no layered host.", "mean_linear_strain_percent": 0.134, "linear_strain_over_the_dopants'_density_ang3": 3.65, "gap's_further_change_eV": 0.006}, "bands": {"method": "Each method is a self-consistent run in VASP 6.6.1 (our patched build) on the structure above, with a Gaussian smearing of 0.08 eV and no spin–orbit coupling. Our own script unfolds its orbitals by projecting them on the host's Bloch states. A doped cell's band edge is where most of the weight of the host's edge state has gone, so the dopant's own states may lie in the gap beyond it. Where the dopant splits degenerate states, an edge or valley is the mean of those that fold onto one k-point of the cell. Changes are from the same cell with no dopant, and an edge's own shift is against the mean potential at the cores of the host's atoms beyond the dopant's neighbours. A share on an atom is that of the weight within all the atoms' spheres. Carriers count as free where over half of their orbital (or 35%, if that gives a whole number of them) lies on the host's few states nearest the edge, or nearly all on its nearest dozen, and the edge itself holds some. Two filled orbitals that share one such state evenly count as one. The plane waves reach 330 eV, with the PAW files Ge_GW, Sb_GW and Si_GW. The undoped host's Fermi surface for that many carriers comes from fine k-meshes of its primitive cell, in the same method, at 0 K, and gives the rigid bands' values. The unfolded band's shift and slope at 2 pairs of k-points then give the values with the dopant, and those with the same carriers in a uniform background in its place. Those points lie away from the array's Bragg planes, on HSE06's surface for the nearest of 0.5, 1, 2 or 3 carriers in the cell. An ordered array also slows an orbital just by mixing in the host's states that it folds nearby, as a random alloy wouldn't. So the slope is divided by that which the same mixture of up to 14 of the nearest would have in the rigid bands. The Fermi level and the edges keep the array's repulsion between those states, except among nearly level ones, whose mean is taken. The optical mass is ne²/ε₀ωp², with ωp unscreened, so a measured plasma edge lies lower by about √ε∞. It has no enhancement by phonons. None of these functionals has the carriers' dynamical screening, which narrows a real doped crystal's gap, and only the hybrid has part of their exchange. The array folds host states near the conduction edge onto each other, and the dopant's self-consistent potential mixes them. The scattering potential is the root-mean-square matrix element between those that first become nearly level, about 0.04 eV from the edge and 0.57 Å⁻¹ apart, times the cell's volume. Where a second band is nearly level at the same wavevector, the mean includes the element with it too, which may be zero by symmetry. In the Born approximation the rate of scattering between them goes as its square. It isn't a mobility, and says nothing of scattering between other states. It's left out where the dopant mixes them strongly with further levels.", "known_error": "The masses missed our check against measured plasma energies: for 10 pairs of host and dopant, HSE06's median error was 32%, and the meta-GGAs' 19 to 34%. In HSE06, Mo in In₂O₃ got no mass, and counts as a miss. P in Ge was within 1%, Sn in In₂O₃ about 10% too light, C in GaAs 45% too heavy, and Nb in SrTiO₃ 65% too light. Two labs' masses for Al in ZnO themselves differ by a factor of 1.8. The rise of the absorption edge, or of the Fermi level over the valence edge, missed our check: for 10 donors in oxides and GaN, HSE06's was always above the measured one, by a median of 0.24 eV, or 82%, and the meta-GGAs' by 0.23 to 0.29 eV. It had the right order in 39 of the 41 pairs of one lab's samples that differ by over 0.05 eV. The gap's narrowing by carriers missed our check: for Si in β-Ga₂O₃ and Zn in GaAs, HSE06 gave only about 12% of that inferred from measurements, and the meta-GGAs about 5%. In our tests on F in ZnO and Al in Si, a cutoff of 620 eV with finer grids moved the meta-GGAs' change of gap, Fermi level and mass by at most 1%. For Al in 54 atoms of Si, a finer k-mesh moved HSE06's by 3%, 1% and under 1%. The array's shape matters. For 147 dopants in two shapes of cell, scaled to one concentration, r²SCAN's change of gap differed by a median of 0.012 eV (28% of it), and for one in ten by over 0.04 eV, or more than its own size. Between two shapes of cell, for 120 donors and acceptors in r²SCAN, the dopant's effect on the Fermi level differed by a median of 0.006 eV (2% of its depth), and for one in ten by over 0.04 eV (9%). Its effect on the mass differed by under 4% of the mass for nine in ten.", "HSE06, a screened hybrid": {"k_mesh": "2×2×2, through Γ", "spin": "It was run without spin.", "outcome": "Each dopant gives 1 free electron to the host's conduction band, or 3.7×10²⁰ cm⁻³.", "undoped_gap_eV": 1.092, "gap_change_eV": -0.023, "conduction_edge": {"shift_eV": -0.042, "weight_kept_percent": 99, "on_the_dopant_percent": 2.8}, "valence_edge": {"shift_eV": -0.02, "weight_kept_percent": 100, "on_the_dopant_percent": 1.2}, "next_valleys": [{"band": "conduction", "at": "L", "from_the_edge_when_undoped_eV": 0.427, "change_eV": 0.0}], "free_electrons": {"with_the_dopant": {"fermi_level_above_the_conduction_edge_eV": 0.153, "fermi_level_above_the_valence_edge_eV": 1.223, "optical_mass_in_electron_masses": 0.323, "unscreened_plasma_energy_eV": 1.25}, "undoped_in_a_uniform_background": {"gap_change_eV": -0.015, "fermi_level_above_the_conduction_edge_eV": 0.156, "optical_mass_in_electron_masses": 0.321, "unscreened_plasma_energy_eV": 1.25}, "undoped_with_rigid_bands": {"fermi_level_above_the_conduction_edge_eV": 0.155, "optical_mass_in_electron_masses": 0.323, "unscreened_plasma_energy_eV": 1.25, "states_at_the_fermi_level_per_eV_cm3": 3.6e+21}}, "band_at_the_fermi_surface": {"slope_over_the_undoped_band's": 1.0, "at_each_pair_of_k_points": [1.0, 1.0], "with_only_the_seven_nearest_put_down_to_the_array": 0.99, "with_the_array's_own_slowing": 0.97, "weight_kept_percent": 97, "on_the_dopant_percent": 3.4, "mostly_in_its_shell": "s", "on_the_replaced_atom_when_undoped_percent": 0.7}, "scattering_potential_for_electrons_eV_ang3": 3.0}, "r²SCAN, a meta-GGA": {"k_mesh": "5×5×5, through Γ", "spin": "It was run without spin.", "outcome": "Each dopant gives 1 free electron to the host's conduction band, or 3.7×10²⁰ cm⁻³.", "undoped_gap_eV": 0.774, "gap_change_eV": -0.011, "conduction_edge": {"shift_eV": -0.032, "weight_kept_percent": 99, "on_the_dopant_percent": 2.8}, "valence_edge": {"shift_eV": -0.021, "weight_kept_percent": 99, "on_the_dopant_percent": 1.2}, "next_valleys": [{"band": "conduction", "at": "L", "from_the_edge_when_undoped_eV": 0.421, "change_eV": -0.009}], "free_electrons": {"with_the_dopant": {"fermi_level_above_the_conduction_edge_eV": 0.147, "fermi_level_above_the_valence_edge_eV": 0.909, "optical_mass_in_electron_masses": 0.333, "unscreened_plasma_energy_eV": 1.23}, "undoped_in_a_uniform_background": {"gap_change_eV": -0.004, "fermi_level_above_the_conduction_edge_eV": 0.15, "optical_mass_in_electron_masses": 0.33, "unscreened_plasma_energy_eV": 1.24}, "undoped_with_rigid_bands": {"fermi_level_above_the_conduction_edge_eV": 0.15, "optical_mass_in_electron_masses": 0.33, "unscreened_plasma_energy_eV": 1.24, "states_at_the_fermi_level_per_eV_cm3": 3.7e+21}, "rigid_bands'_change_with_spin_orbit_coupling": {"fermi_level's_depth_eV": 0.0, "optical_mass_percent": 0}}, "band_at_the_fermi_surface": {"slope_over_the_undoped_band's": 0.99, "at_each_pair_of_k_points": [0.99, 0.99], "with_only_the_seven_nearest_put_down_to_the_array": 0.99, "with_the_array's_own_slowing": 0.96, "weight_kept_percent": 97, "on_the_dopant_percent": 3.4, "mostly_in_its_shell": "p", "on_the_replaced_atom_when_undoped_percent": 0.7}, "scattering_potential_for_electrons_eV_ang3": 4.0}, "TASK, a meta-GGA made for band gaps": {"k_mesh": "5×5×5, through Γ", "spin": "It was run without spin.", "outcome": "Each dopant gives 1 free electron to the host's conduction band, or 3.7×10²⁰ cm⁻³.", "undoped_gap_eV": 1.105, "gap_change_eV": -0.021, "conduction_edge": {"shift_eV": -0.043, "weight_kept_percent": 99, "on_the_dopant_percent": 2.8}, "valence_edge": {"shift_eV": -0.022, "weight_kept_percent": 100, "on_the_dopant_percent": 1.2}, "next_valleys": [{"band": "conduction", "at": "L", "from_the_edge_when_undoped_eV": 0.541, "change_eV": -0.004}], "free_electrons": {"with_the_dopant": {"fermi_level_above_the_conduction_edge_eV": 0.145, "fermi_level_above_the_valence_edge_eV": 1.229, "optical_mass_in_electron_masses": 0.323, "unscreened_plasma_energy_eV": 1.25}, "undoped_in_a_uniform_background": {"gap_change_eV": -0.013, "fermi_level_above_the_conduction_edge_eV": 0.148, "optical_mass_in_electron_masses": 0.32, "unscreened_plasma_energy_eV": 1.26}, "undoped_with_rigid_bands": {"fermi_level_above_the_conduction_edge_eV": 0.148, "optical_mass_in_electron_masses": 0.32, "unscreened_plasma_energy_eV": 1.26, "states_at_the_fermi_level_per_eV_cm3": 3.6e+21}}, "band_at_the_fermi_surface": {"slope_over_the_undoped_band's": 0.99, "at_each_pair_of_k_points": [0.99, 0.99], "with_only_the_seven_nearest_put_down_to_the_array": 0.98, "with_the_array's_own_slowing": 0.96, "weight_kept_percent": 96, "on_the_dopant_percent": 3.6, "mostly_in_its_shell": "s", "on_the_replaced_atom_when_undoped_percent": 0.7}, "scattering_potential_for_electrons_eV_ang3": 12.0}, "LAK, a meta-GGA made for gaps and bonding": {"k_mesh": "5×5×5, through Γ", "spin": "It was run without spin.", "outcome": "Each dopant gives 1 free electron to the host's conduction band, or 3.7×10²⁰ cm⁻³.", "undoped_gap_eV": 1.111, "gap_change_eV": -0.013, "conduction_edge": {"shift_eV": -0.034, "weight_kept_percent": 99, "on_the_dopant_percent": 3.0}, "valence_edge": {"shift_eV": -0.02, "weight_kept_percent": 100, "on_the_dopant_percent": 1.2}, "next_valleys": [{"band": "conduction", "at": "L", "from_the_edge_when_undoped_eV": 0.451, "change_eV": -0.013}], "free_electrons": {"with_the_dopant": {"fermi_level_above_the_conduction_edge_eV": 0.142, "fermi_level_above_the_valence_edge_eV": 1.239, "optical_mass_in_electron_masses": 0.339, "unscreened_plasma_energy_eV": 1.22}, "undoped_in_a_uniform_background": {"gap_change_eV": -0.001, "fermi_level_above_the_conduction_edge_eV": 0.145, "optical_mass_in_electron_masses": 0.335, "unscreened_plasma_energy_eV": 1.23}, "undoped_with_rigid_bands": {"fermi_level_above_the_conduction_edge_eV": 0.145, "optical_mass_in_electron_masses": 0.335, "unscreened_plasma_energy_eV": 1.23, "states_at_the_fermi_level_per_eV_cm3": 3.9e+21}}, "band_at_the_fermi_surface": {"slope_over_the_undoped_band's": 0.99, "at_each_pair_of_k_points": [0.98, 0.99], "with_only_the_seven_nearest_put_down_to_the_array": 0.98, "with_the_array's_own_slowing": 0.96, "weight_kept_percent": 96, "on_the_dopant_percent": 3.8, "mostly_in_its_shell": "s", "on_the_replaced_atom_when_undoped_percent": 0.7}, "scattering_potential_for_electrons_eV_ang3": 3.0}, "agreement": "The methods agree on the number of free carriers. At the undoped lattice the gap narrows in HSE06, r²SCAN, TASK and LAK. Against the rigid bands', the optical mass changes by no more than 8% in HSE06, r²SCAN, TASK and LAK."}, "run_times": ["PBEsol relaxation of a doped cell in VASP, 6 runs (64 atoms): 158 to 389 s each on 8 vCPUs (AMD EPYC).", "r²SCAN relaxation of a doped cell in VASP (64 atoms): 558 s on 16 vCPUs (AMD EPYC).", "r²SCAN relaxation of a doped cell in VASP, 2 runs (64 to 128 atoms): 1,237 to 1,492 s each on 32 vCPUs (AMD EPYC).", "r²SCAN bands of the doped cell in VASP (128 atoms): 1,415 s on 32 vCPUs (AMD EPYC).", "r²SCAN stress of the doped cell in VASP (128 atoms): 2,189 s on 32 vCPUs (AMD EPYC).", "r²SCAN stress of the undoped cell in VASP (128 atoms): 1,662 s on 32 vCPUs (AMD EPYC).", "r²SCAN bands of the undoped cell in VASP (128 atoms): 1,209 s on 32 vCPUs (AMD EPYC).", "r²SCAN bands of the undoped cell with carriers in a uniform background in VASP (128 atoms): 1,164 s on 32 vCPUs (AMD EPYC).", "TASK bands of the doped cell in VASP (128 atoms): 1,823 s on 32 vCPUs (AMD EPYC).", "TASK bands of the undoped cell in VASP (128 atoms): 1,168 s on 32 vCPUs (AMD EPYC).", "TASK bands of the undoped cell with carriers in a uniform background in VASP (128 atoms): 940 s on 32 vCPUs (AMD EPYC).", "LAK bands of the doped cell in VASP (128 atoms): 1,408 s on 32 vCPUs (AMD EPYC).", "LAK bands of the undoped cell in VASP (128 atoms): 1,206 s on 32 vCPUs (AMD EPYC).", "LAK bands of the undoped cell with carriers in a uniform background in VASP (128 atoms): 1,810 s on 32 vCPUs (AMD EPYC).", "HSE06 bands of the doped cell in VASP (128 atoms): 13,019 s on 32 vCPUs (AMD EPYC).", "HSE06 bands of the undoped cell in VASP (128 atoms): 9,021 s on 32 vCPUs (Intel Xeon).", "HSE06 bands of the undoped cell with carriers in a uniform background in VASP (128 atoms): 10,440 s on 32 vCPUs (AMD EPYC)."]}